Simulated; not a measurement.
{"formula": "Ca2RhAg", "space_group": "P4/mmm", "property": "optical response and colour of a metal", "method": {"name": "r²SCAN", "program": "dft", "known_error": "In our tests on 21 metals, its reflectance near 633 nm missed the measured one by 4 percentage points in the median, but by 19 to 28 in copper, TiN and AuAl₂, and in an earlier test by 38 in VN."}, "notes": ["The spectrum is that of independent particles, without local fields or spin–orbit coupling. The free electrons' damping isn't calculated, but taken as 0.1 eV. The transitions between bands are smeared by 0.1 eV, and their lifetimes, which would smooth peaks and dips, are left out.", "A reflectance is a flat surface's at normal incidence, and the colour is that of its mirror reflection in daylight. They and ε are means over polarisations. The film is free-standing and has that mean ε, and the sunlight is AM1.5G. The sphere is far smaller than the wavelength, and a value for a range is a mean over photon energy.", "r²SCAN puts the filled d bands of Ag too high, so any transitions from them begin too low, in a true metal by some tenths of an eV.", "The lowest plasmon is taken as the first energy at which ε₁ rises through zero with an ε₂ under 2, or under 5 if that zero is sharp. The strongest peak of energy loss can lie far higher. Over 8 eV ε₁ often grazes zero, so the plasmon can be many eV wide, and another zero could have counted. Its energy hasn't been tested against measurement."], "caution": "The crystal's structure or ground state is in some doubt; see the notes after the results.", "values": {"unscreened_plasma_energy_of_free_electrons_eV": 4.18, "polarisation_of_plasmon_and_onset": "none, as they are those of the mean ε", "lowest_plasmon_eV": 10.04, "interband_onset_eV": null, "reflectance_percent": {"450 nm": 57, "550 nm": 60, "633 nm": 64, "650 nm": 65}, "permittivity_at_633_nm": {"ε1": -8.6, "ε2": 10}, "interband_ε2": {"0.5 eV": 75, "0.75 eV": 68, "1 eV": 42, "1.25 eV": 29, "1.5 eV": 15, "2 eV": 9.7, "3 eV": 5.2, "5 eV": 4.6}, "plasmonic_quality_−ε1/ε2_at_633_nm": 0.85, "colour_CIELAB": {"L*": 82, "a*": 1, "b*": 4, "C*": 4}, "sunlight_absorbed_by_an_opaque_piece_percent": 32, "daylight_through_a_10_nm_film_percent": 40, "width_of_hyperbolic_range_eV": 0.0, "absorption_of_a_small_sphere_in_water_um2_per_um3": {"400 to 700 nm": 33, "700 to 1350 nm": 4.6}, "mean_interband_ε2_from_800_to_2500_nm": 45}, "structure": {"cell": {"a": 5.041, "c": 3.455}, "sites": [["Ca", "2e", 0, 0.5, 0.5], ["Rh", "1a", 0, 0, 0], ["Ag", "1c", 0.5, 0.5, 0]], "relaxed_in": "r²SCAN", "starting_structure": "a calculated one from the Alexandria database"}, "ground_state": {"method": "r²SCAN", "program": "dft", "energy_above_hull_meV_per_atom": 73, "magnetic_order": "none"}, "notes_on_the_results": {"notes": ["The mean ε₁ first rises through zero at 4.14 eV, but with an ε₂ of 3.7 that is too damped to count as a plasmon. With such a loss a zero counts only if its width is under a fifth of its energy, and this one's width is 1.89 eV. The lowest zero that is sharp, or has little loss, is the plasmon at 10.04 eV.", "Up to 8 eV, the mean ε₂ of the transitions between bands has local peaks of 75 at 0.6 eV and 5.5 at 5.8 eV. It is already over 1 at 0.3 eV, the lowest energy that is looked at, so no onset is given. A clear window, in which it stays under 1 just above the plasmon, is looked for only where the plasmon lies under 5 eV.", "At 633 nm, by axis, ε is −10 + 10i across c and −5.2 + 9.3i along c. Depending on the polarisation, it reflects 68% across c and 56% along c, a contrast of 12 points.", "Between 0.5 and 5 eV, a small sphere of it in water absorbs with its most prominent peak at 3.52 eV, where its cross-section for each volume is 82 μm² per μm³ and ε is −1.8 + 3.7i for the polarisation that absorbs most. The sphere's plasmon needs ε₁ near −3.5 and a small ε₂.", "From 4.38 eV to 5.02 eV, ε₁ is negative for one polarisation and positive for another, and that is the widest of several such stretches. But to count as hyperbolic it has to be larger in size than ε₂ in both, and no such range is 0.05 eV wide. Within that stretch it comes nearest at 4.68 eV, where ε is 1.1 + 3.4i across c and −1.3 + 4.2i along c.", "The remaining notes are on the crystal's structure and ground state.", "Another structure of this formula, one from Alexandria in space group P4/mmm too but with its atoms arranged differently, lies 49 meV per atom below the crystal."]}, "run_times": {"this_property": ["r²SCAN single point with independent-particle optics (4 atoms, 648 k-points, 324-point k-mesh for the optics, 71 bands, k·p interpolation between the k-points): 50 s on 4 vCPUs (Intel Xeon)."]}}